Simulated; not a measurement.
{"series": "A molecule breaks one of a surface atom's bonds (the etchant: HX; the proton's relay: none; the surface: Si₀.₅Ge₀.₅(100)-(2×1), with one X on each dimer atom; the site: atom 53, (*Ge)₂(*GeX)SiX; the bond: to *Ge (a back bond); the atom's end groups: X; the atom's bonds to the solid: 3)", "what_changes": "the halogen X", "about": "These values are gathered from the members' own records, and the series may have further members that aren't given here. A pair of members is compared in the methods that have both. The methods disagree on it if two put it in opposite orders, each by more than any stated margin, and it's otherwise too close to tell if one is within that margin. Signs are counted likewise. A percentage is null where the mean size is within the margin. Agreement between methods doesn't show that they're right.", "quantities": [{"quantity": "the barrier from the lowest earlier minimum on the surface to the saddle, in eV", "methods_and_checks": ["Plane-wave PAW DFT on slabs in VASP 6.6.1, with no zero-point terms. A learned potential proposed the structures, r²SCAN+rVV10 converged them, and any other method is a single point on those. Where 17 saddles from the same search were set against experiments, mostly for small molecules on silicon and metals, r²SCAN+rVV10's energy from the gas was off by 0.38 eV on average (70% of their mean size), and too low in 16. Against seven measured activation energies of eliminations from silanes, halodisilanes and germanes in the gas, r²SCAN+rVV10 with zero-point terms was off by 0.18 eV on average (8%), and missed our mark on the changes between like reactions (0.28 eV off, or about 100% of their mean size). On those molecules ωB97M-V (7%) and CCSD(T) (5%) met our marks. The highest step of one atom's removal didn't predict the measured activation energies of eight whole etches of Si and SiO₂, and missed our mark. Three of those, all by halogens or their atoms, had a stage for which no path to a stable product was found, and the other five were off by 0.8 eV on average (about 80%). These checks, and any counts of repeated searches, are from calculations in our DFT code, another code. The quickest 26 of 28 steps that were searched afresh in both codes had the same sort of outcome, though in one a search found only a part of the path. Their r²SCAN+rVV10 barriers and other energies differed by a mean 0.018 eV (under 2%), and by at most 0.05 eV but for two reaction energies (0.13 and 0.28 eV), whose searches probably found different products. The other 2 weren't compared. RPBE has no dispersion term, so can put a state that dispersion binds, as it does a large adsorbed molecule, far too high. The methods' agreement is therefore also counted without it. A value “on a cluster” is a hybrid's on the slab, corrected to the named method on a cluster that is cut from it, and so isn't independent of that hybrid's."], "members": [{"member": "F", "note": "Its own record lists a doubt.", "r²SCAN+rVV10": 1.54, "HSE06-D3(BJ)": 1.66, "rev-vdW-DF2": 1.48, "RPBE": 1.51, "ωB97M-V on a cluster": 1.7}, {"member": "Cl", "note": "Its own record lists a doubt.", "r²SCAN+rVV10": 1.67, "HSE06-D3(BJ)": 1.75, "rev-vdW-DF2": 1.52, "RPBE": 2.23, "ωB97M-V on a cluster": 1.88}], "agreement": {"margin": 0.03, "all methods but RPBE and ωB97M-V on a cluster": {"on_each_member's_sign": {"agree": 2, "disagree": 0}, "on_each_pair's_order": {"agree": 1, "disagree": 0}}, "all methods": {"on_each_member's_sign": {"agree": 2, "disagree": 0}, "on_each_pair's_order": {"agree": 1, "disagree": 0}}, "HSE06-D3(BJ) against r²SCAN+rVV10": {"on_each_member's_sign": {"agree": 2, "disagree": 0}, "on_each_pair's_order": {"agree": 1, "disagree": 0}, "mean_difference": 0.1, "mean_absolute_difference_as_percent_of_the_mean_size": 6.2, "mean_absolute_difference_in_changes_between_members_as_percent_of_their_mean_size": 30.8}, "rev-vdW-DF2 against r²SCAN+rVV10": {"on_each_member's_sign": {"agree": 2, "disagree": 0}, "on_each_pair's_order": {"agree": 1, "disagree": 0}, "mean_difference": -0.105, "mean_absolute_difference_as_percent_of_the_mean_size": 6.5, "mean_absolute_difference_in_changes_between_members_as_percent_of_their_mean_size": 69.2}, "RPBE against r²SCAN+rVV10": {"on_each_member's_sign": {"agree": 2, "disagree": 0}, "on_each_pair's_order": {"agree": 1, "disagree": 0}, "mean_difference": 0.265, "mean_absolute_difference_as_percent_of_the_mean_size": 18.4, "mean_absolute_difference_in_changes_between_members_as_percent_of_their_mean_size": 453.8}, "ωB97M-V on a cluster against r²SCAN+rVV10": {"on_each_member's_sign": {"agree": 2, "disagree": 0}, "on_each_pair's_order": {"agree": 1, "disagree": 0}, "mean_difference": 0.185, "mean_absolute_difference_as_percent_of_the_mean_size": 11.5, "mean_absolute_difference_in_changes_between_members_as_percent_of_their_mean_size": 38.5}}}, {"quantity": "the largest rise on the whole way from the reactants to the products, any desorption included, in eV", "methods_and_checks": ["Plane-wave PAW DFT on slabs in VASP 6.6.1, with no zero-point terms. A learned potential proposed the structures, r²SCAN+rVV10 converged them, and any other method is a single point on those. Where 17 saddles from the same search were set against experiments, mostly for small molecules on silicon and metals, r²SCAN+rVV10's energy from the gas was off by 0.38 eV on average (70% of their mean size), and too low in 16. Against seven measured activation energies of eliminations from silanes, halodisilanes and germanes in the gas, r²SCAN+rVV10 with zero-point terms was off by 0.18 eV on average (8%), and missed our mark on the changes between like reactions (0.28 eV off, or about 100% of their mean size). On those molecules ωB97M-V (7%) and CCSD(T) (5%) met our marks. The highest step of one atom's removal didn't predict the measured activation energies of eight whole etches of Si and SiO₂, and missed our mark. Three of those, all by halogens or their atoms, had a stage for which no path to a stable product was found, and the other five were off by 0.8 eV on average (about 80%). These checks, and any counts of repeated searches, are from calculations in our DFT code, another code. The quickest 26 of 28 steps that were searched afresh in both codes had the same sort of outcome, though in one a search found only a part of the path. Their r²SCAN+rVV10 barriers and other energies differed by a mean 0.018 eV (under 2%), and by at most 0.05 eV but for two reaction energies (0.13 and 0.28 eV), whose searches probably found different products. The other 2 weren't compared. RPBE has no dispersion term, so can put a state that dispersion binds, as it does a large adsorbed molecule, far too high. The methods' agreement is therefore also counted without it. A value “on a cluster” is a hybrid's on the slab, corrected to the named method on a cluster that is cut from it, and so isn't independent of that hybrid's."], "members": [{"member": "F", "note": "Its own record lists a doubt.", "r²SCAN+rVV10": 1.54, "HSE06-D3(BJ)": 1.66, "rev-vdW-DF2": 1.48, "RPBE": 1.51, "ωB97M-V on a cluster": 1.7}, {"member": "Cl", "note": "Its own record lists a doubt.", "r²SCAN+rVV10": 1.67, "HSE06-D3(BJ)": 1.75, "rev-vdW-DF2": 1.52, "RPBE": 2.29, "ωB97M-V on a cluster": 1.88}], "agreement": {"margin": 0.03, "all methods but RPBE and ωB97M-V on a cluster": {"on_each_member's_sign": {"agree": 2, "disagree": 0}, "on_each_pair's_order": {"agree": 1, "disagree": 0}}, "all methods": {"on_each_member's_sign": {"agree": 2, "disagree": 0}, "on_each_pair's_order": {"agree": 1, "disagree": 0}}, "HSE06-D3(BJ) against r²SCAN+rVV10": {"on_each_member's_sign": {"agree": 2, "disagree": 0}, "on_each_pair's_order": {"agree": 1, "disagree": 0}, "mean_difference": 0.1, "mean_absolute_difference_as_percent_of_the_mean_size": 6.2, "mean_absolute_difference_in_changes_between_members_as_percent_of_their_mean_size": 30.8}, "rev-vdW-DF2 against r²SCAN+rVV10": {"on_each_member's_sign": {"agree": 2, "disagree": 0}, "on_each_pair's_order": {"agree": 1, "disagree": 0}, "mean_difference": -0.105, "mean_absolute_difference_as_percent_of_the_mean_size": 6.5, "mean_absolute_difference_in_changes_between_members_as_percent_of_their_mean_size": 69.2}, "RPBE against r²SCAN+rVV10": {"on_each_member's_sign": {"agree": 2, "disagree": 0}, "on_each_pair's_order": {"agree": 1, "disagree": 0}, "mean_difference": 0.295, "mean_absolute_difference_as_percent_of_the_mean_size": 20.2, "mean_absolute_difference_in_changes_between_members_as_percent_of_their_mean_size": 500.0}, "ωB97M-V on a cluster against r²SCAN+rVV10": {"on_each_member's_sign": {"agree": 2, "disagree": 0}, "on_each_pair's_order": {"agree": 1, "disagree": 0}, "mean_difference": 0.185, "mean_absolute_difference_as_percent_of_the_mean_size": 11.5, "mean_absolute_difference_in_changes_between_members_as_percent_of_their_mean_size": 38.5}}}, {"quantity": "the saddle's energy from the gas, in eV", "methods_and_checks": ["Plane-wave PAW DFT on slabs in VASP 6.6.1, with no zero-point terms. A learned potential proposed the structures, r²SCAN+rVV10 converged them, and any other method is a single point on those. Where 17 saddles from the same search were set against experiments, mostly for small molecules on silicon and metals, r²SCAN+rVV10's energy from the gas was off by 0.38 eV on average (70% of their mean size), and too low in 16. Against seven measured activation energies of eliminations from silanes, halodisilanes and germanes in the gas, r²SCAN+rVV10 with zero-point terms was off by 0.18 eV on average (8%), and missed our mark on the changes between like reactions (0.28 eV off, or about 100% of their mean size). On those molecules ωB97M-V (7%) and CCSD(T) (5%) met our marks. The highest step of one atom's removal didn't predict the measured activation energies of eight whole etches of Si and SiO₂, and missed our mark. Three of those, all by halogens or their atoms, had a stage for which no path to a stable product was found, and the other five were off by 0.8 eV on average (about 80%). These checks, and any counts of repeated searches, are from calculations in our DFT code, another code. The quickest 26 of 28 steps that were searched afresh in both codes had the same sort of outcome, though in one a search found only a part of the path. Their r²SCAN+rVV10 barriers and other energies differed by a mean 0.018 eV (under 2%), and by at most 0.05 eV but for two reaction energies (0.13 and 0.28 eV), whose searches probably found different products. The other 2 weren't compared. RPBE has no dispersion term, so can put a state that dispersion binds, as it does a large adsorbed molecule, far too high. The methods' agreement is therefore also counted without it. A value “on a cluster” is a hybrid's on the slab, corrected to the named method on a cluster that is cut from it, and so isn't independent of that hybrid's."], "members": [{"member": "F", "note": "Its own record lists a doubt.", "r²SCAN+rVV10": 0.95, "HSE06-D3(BJ)": 1.18, "rev-vdW-DF2": 0.97, "RPBE": 1.39, "ωB97M-V on a cluster": 1.18}, {"member": "Cl", "note": "Its own record lists a doubt.", "r²SCAN+rVV10": 1.5, "HSE06-D3(BJ)": 1.57, "rev-vdW-DF2": 1.37, "RPBE": 2.29, "ωB97M-V on a cluster": 1.72}], "agreement": {"margin": 0.03, "all methods but RPBE and ωB97M-V on a cluster": {"on_each_member's_sign": {"agree": 2, "disagree": 0}, "on_each_pair's_order": {"agree": 1, "disagree": 0}}, "all methods": {"on_each_member's_sign": {"agree": 2, "disagree": 0}, "on_each_pair's_order": {"agree": 1, "disagree": 0}}, "HSE06-D3(BJ) against r²SCAN+rVV10": {"on_each_member's_sign": {"agree": 2, "disagree": 0}, "on_each_pair's_order": {"agree": 1, "disagree": 0}, "mean_difference": 0.15, "mean_absolute_difference_as_percent_of_the_mean_size": 12.2, "mean_absolute_difference_in_changes_between_members_as_percent_of_their_mean_size": 29.1}, "rev-vdW-DF2 against r²SCAN+rVV10": {"on_each_member's_sign": {"agree": 2, "disagree": 0}, "on_each_pair's_order": {"agree": 1, "disagree": 0}, "mean_difference": -0.055, "mean_absolute_difference_as_percent_of_the_mean_size": 6.1, "mean_absolute_difference_in_changes_between_members_as_percent_of_their_mean_size": 27.3}, "RPBE against r²SCAN+rVV10": {"on_each_member's_sign": {"agree": 2, "disagree": 0}, "on_each_pair's_order": {"agree": 1, "disagree": 0}, "mean_difference": 0.615, "mean_absolute_difference_as_percent_of_the_mean_size": 50.2, "mean_absolute_difference_in_changes_between_members_as_percent_of_their_mean_size": 63.6}, "ωB97M-V on a cluster against r²SCAN+rVV10": {"on_each_member's_sign": {"agree": 2, "disagree": 0}, "on_each_pair's_order": {"agree": 1, "disagree": 0}, "mean_difference": 0.225, "mean_absolute_difference_as_percent_of_the_mean_size": 18.4, "mean_absolute_difference_in_changes_between_members_as_percent_of_their_mean_size": 1.8}}}, {"quantity": "the adsorption energy, in eV", "methods_and_checks": ["Plane-wave PAW DFT on slabs in VASP 6.6.1, with no zero-point terms. A learned potential proposed the structures, r²SCAN+rVV10 converged them, and any other method is a single point on those. Where 17 saddles from the same search were set against experiments, mostly for small molecules on silicon and metals, r²SCAN+rVV10's energy from the gas was off by 0.38 eV on average (70% of their mean size), and too low in 16. Against seven measured activation energies of eliminations from silanes, halodisilanes and germanes in the gas, r²SCAN+rVV10 with zero-point terms was off by 0.18 eV on average (8%), and missed our mark on the changes between like reactions (0.28 eV off, or about 100% of their mean size). On those molecules ωB97M-V (7%) and CCSD(T) (5%) met our marks. The highest step of one atom's removal didn't predict the measured activation energies of eight whole etches of Si and SiO₂, and missed our mark. Three of those, all by halogens or their atoms, had a stage for which no path to a stable product was found, and the other five were off by 0.8 eV on average (about 80%). These checks, and any counts of repeated searches, are from calculations in our DFT code, another code. The quickest 26 of 28 steps that were searched afresh in both codes had the same sort of outcome, though in one a search found only a part of the path. Their r²SCAN+rVV10 barriers and other energies differed by a mean 0.018 eV (under 2%), and by at most 0.05 eV but for two reaction energies (0.13 and 0.28 eV), whose searches probably found different products. The other 2 weren't compared. RPBE has no dispersion term, so can put a state that dispersion binds, as it does a large adsorbed molecule, far too high. The methods' agreement is therefore also counted without it. A value “on a cluster” is a hybrid's on the slab, corrected to the named method on a cluster that is cut from it, and so isn't independent of that hybrid's."], "members": [{"member": "F", "note": "Its own record lists a doubt.", "r²SCAN+rVV10": -0.59, "HSE06-D3(BJ)": -0.48, "rev-vdW-DF2": -0.51, "RPBE": -0.12, "ωB97M-V on a cluster": -0.52}, {"member": "Cl", "note": "Its own record lists a doubt.", "r²SCAN+rVV10": -0.17, "HSE06-D3(BJ)": -0.17, "rev-vdW-DF2": -0.16, "RPBE": 0.06, "ωB97M-V on a cluster": -0.16}], "agreement": {"margin": 0.03, "all methods but RPBE and ωB97M-V on a cluster": {"on_each_member's_sign": {"agree": 2, "disagree": 0}, "on_each_pair's_order": {"agree": 1, "disagree": 0}}, "all methods": {"on_each_member's_sign": {"agree": 1, "disagree": 1}, "on_each_pair's_order": {"agree": 1, "disagree": 0}}, "HSE06-D3(BJ) against r²SCAN+rVV10": {"on_each_member's_sign": {"agree": 2, "disagree": 0}, "on_each_pair's_order": {"agree": 1, "disagree": 0}, "mean_difference": 0.055, "mean_absolute_difference_as_percent_of_the_mean_size": 14.5, "mean_absolute_difference_in_changes_between_members_as_percent_of_their_mean_size": 26.2}, "rev-vdW-DF2 against r²SCAN+rVV10": {"on_each_member's_sign": {"agree": 2, "disagree": 0}, "on_each_pair's_order": {"agree": 1, "disagree": 0}, "mean_difference": 0.045, "mean_absolute_difference_as_percent_of_the_mean_size": 11.8, "mean_absolute_difference_in_changes_between_members_as_percent_of_their_mean_size": 16.7}, "RPBE against r²SCAN+rVV10": {"on_each_member's_sign": {"agree": 1, "disagree": 1}, "on_each_pair's_order": {"agree": 1, "disagree": 0}, "mean_difference": 0.35, "mean_absolute_difference_as_percent_of_the_mean_size": 92.1, "mean_absolute_difference_in_changes_between_members_as_percent_of_their_mean_size": 57.1}, "ωB97M-V on a cluster against r²SCAN+rVV10": {"on_each_member's_sign": {"agree": 2, "disagree": 0}, "on_each_pair's_order": {"agree": 1, "disagree": 0}, "mean_difference": 0.04, "mean_absolute_difference_as_percent_of_the_mean_size": 10.5, "mean_absolute_difference_in_changes_between_members_as_percent_of_their_mean_size": 14.3}}}, {"quantity": "the reaction energy, in eV", "methods_and_checks": ["Plane-wave PAW DFT on slabs in VASP 6.6.1, with no zero-point terms. A learned potential proposed the structures, r²SCAN+rVV10 converged them, and any other method is a single point on those. Where 17 saddles from the same search were set against experiments, mostly for small molecules on silicon and metals, r²SCAN+rVV10's energy from the gas was off by 0.38 eV on average (70% of their mean size), and too low in 16. Against seven measured activation energies of eliminations from silanes, halodisilanes and germanes in the gas, r²SCAN+rVV10 with zero-point terms was off by 0.18 eV on average (8%), and missed our mark on the changes between like reactions (0.28 eV off, or about 100% of their mean size). On those molecules ωB97M-V (7%) and CCSD(T) (5%) met our marks. The highest step of one atom's removal didn't predict the measured activation energies of eight whole etches of Si and SiO₂, and missed our mark. Three of those, all by halogens or their atoms, had a stage for which no path to a stable product was found, and the other five were off by 0.8 eV on average (about 80%). These checks, and any counts of repeated searches, are from calculations in our DFT code, another code. The quickest 26 of 28 steps that were searched afresh in both codes had the same sort of outcome, though in one a search found only a part of the path. Their r²SCAN+rVV10 barriers and other energies differed by a mean 0.018 eV (under 2%), and by at most 0.05 eV but for two reaction energies (0.13 and 0.28 eV), whose searches probably found different products. The other 2 weren't compared. RPBE has no dispersion term, so can put a state that dispersion binds, as it does a large adsorbed molecule, far too high. The methods' agreement is therefore also counted without it. A value “on a cluster” is a hybrid's on the slab, corrected to the named method on a cluster that is cut from it, and so isn't independent of that hybrid's."], "members": [{"member": "F", "note": "Its own record lists a doubt.", "r²SCAN+rVV10": -0.8, "HSE06-D3(BJ)": -0.55, "rev-vdW-DF2": -0.65, "RPBE": -0.29, "ωB97M-V on a cluster": -0.73}, {"member": "Cl", "note": "Its own record lists a doubt. It's to the lowest product found, which is at another bond or site than the path. The path's own is +0.26 eV in r²SCAN+rVV10.", "r²SCAN+rVV10": 0.06, "HSE06-D3(BJ)": 0.15, "rev-vdW-DF2": 0.05, "RPBE": 0.83}], "agreement": {"margin": 0.03, "all methods but RPBE and ωB97M-V on a cluster": {"on_each_member's_sign": {"agree": 2, "disagree": 0}, "on_each_pair's_order": {"agree": 1, "disagree": 0}}, "all methods": {"on_each_member's_sign": {"agree": 2, "disagree": 0}, "on_each_pair's_order": {"agree": 1, "disagree": 0}}, "HSE06-D3(BJ) against r²SCAN+rVV10": {"on_each_member's_sign": {"agree": 2, "disagree": 0}, "on_each_pair's_order": {"agree": 1, "disagree": 0}, "mean_difference": 0.17, "mean_absolute_difference_as_percent_of_the_mean_size": 39.5, "mean_absolute_difference_in_changes_between_members_as_percent_of_their_mean_size": 18.6}, "rev-vdW-DF2 against r²SCAN+rVV10": {"on_each_member's_sign": {"agree": 2, "disagree": 0}, "on_each_pair's_order": {"agree": 1, "disagree": 0}, "mean_difference": 0.07, "mean_absolute_difference_as_percent_of_the_mean_size": 18.6, "mean_absolute_difference_in_changes_between_members_as_percent_of_their_mean_size": 18.6}, "RPBE against r²SCAN+rVV10": {"on_each_member's_sign": {"agree": 2, "disagree": 0}, "on_each_pair's_order": {"agree": 1, "disagree": 0}, "mean_difference": 0.64, "mean_absolute_difference_as_percent_of_the_mean_size": 148.8, "mean_absolute_difference_in_changes_between_members_as_percent_of_their_mean_size": 30.2}}}]}